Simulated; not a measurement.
{"formula": "SrAlNbO5", "space_group": "C2/c", "property": "elastic stiffness", "method": {"name": "r²SCAN, from the stresses under strains of about 1% with the atoms relaxed, at 0 K", "program": "dft", "known_error": "In our tests of r²SCAN on semiconductors and insulators without moments, the bulk modulus was typically 6% from the measured one (167 crystals), and the shear modulus 4%, mostly too high (57)."}, "notes": ["The constants are the independent ones, in Voigt's notation, with x along a and y in the plane of a and b.", "The first three moduli are a polycrystal's, as Hill's means of Reuss's and Voigt's bounds, and they give the sound speeds and the Debye temperature. The hydrostatic bulk modulus is a single crystal's, in the limit of zero pressure. The minimum conductivity is Cahill's estimate of what vibrations alone would carry in the same solid fully disordered, at high temperature, and isn't the crystal's.", "An elastically stable crystal can still have unstable vibrations.", "The remaining notes are on the crystal's structure and ground state.", "In a wide-gap oxide of Ti, V, Nb, Ta, Mo or W, the gap in r²SCAN is typically 0 to 15% below the measured edge of absorption, by our tests."], "caution": "Some of these results are doubtful; see the notes after them.", "structure": {"cell": {"a": 6.871, "b": 9.131, "c": 7.438, "beta": 114.37}, "sites": [["Sr", "4e", 0, 0.3313, 0.25], ["Al", "4e", 0, 0.6863, 0.25], ["Nb", "4a", 0, 0, 0], ["O", "4e", 0, 0.0639, 0.25], ["O", "8f", 0.0941, 0.2031, 0.6068], ["O", "8f", 0.1978, 0.4355, 0.9063]], "relaxed_in": "r²SCAN", "starting_structure": "a calculated one from the Alexandria database"}, "values": {"bulk_modulus_GPa": 125, "shear_modulus_GPa": 61.3, "young_modulus_GPa": 158, "poisson_ratio": 0.29, "elastically_stable": true, "elastic_constants_GPa": {"C11": 187, "C12": 74.2, "C13": 73.0, "C22": 286, "C23": 87.5, "C33": 238, "C44": 39.2, "C55": 99.9, "C66": 61.0, "C15": 60.7, "C25": 10.4, "C35": -19.6, "C46": 22.2}, "density_g_per_cm3": 4.49, "hydrostatic_bulk_modulus_GPa": 118, "bulk_modulus_bounds_GPa": [118, 131], "shear_modulus_bounds_GPa": [50.8, 71.8], "universal_anisotropy_index": 2.2, "bulk_over_shear_modulus": 2.04, "young_moduli_along_x_y_z_GPa": [114, 240, 176], "linear_compressibilities_along_x_y_z_per_TPa": [4.82, 1.79, 1.84], "longitudinal_sound_speed_km_per_s": 6.78, "transverse_sound_speed_km_per_s": 3.69, "mean_sound_speed_km_per_s": 4.12, "debye_temperature_K": 518, "minimum_lattice_thermal_conductivity_W_per_m_K": 1.4}, "ground_state": {"method": "r²SCAN", "program": "dft", "energy_above_hull_meV_per_atom": 21, "magnetic_order": "none"}, "notes_on_the_results": {"notes": ["The crystal is so anisotropic that its polycrystal's shear modulus, and what follows from that, is only a rough guide."]}, "run_times": {"this_property": ["r²SCAN relaxation in a fixed cell for the elastic constants, 9 runs (16 atoms, 100 k-points): from 9 s (2 steps) to 23 s (6 steps) on 16 vCPUs, summing to 2.3 min."]}}